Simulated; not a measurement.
{"material": "amorphous Zn₆₉Hf₂₆Si₅ oxide", "nominal_atomic_percent": {"Hf": 11.26, "O": 56.71, "Si": 2.16, "Zn": 29.87}, "how_its_cells_were_made": "The learned potential PET-MAD-S 1.6 cooled 6 melts of about 100 atoms (starting temperature 3700 to 4400 K) at 82 to 97 K/ps, with its pressure corrected to DFT's, to 45% of their starting temperature, and then to 300 K in a few ps. VASP, in r²SCAN+rVV10 without spin, then relaxed each glass's atoms and volume at 0 K. Springs kept the hot anions from pairing. So fast a quench leaves more disorder than a real glass has, and the composition may really crystallise or unmix.", "cell": "Number 3 of 6. One cell's values scatter about the glass's.", "atoms_in_the_cell": {"Hf": 11, "O": 56, "Si": 2, "Zn": 30}, "structure": {"method": "A learned potential's quench, last relaxed in r²SCAN+rVV10 by our DFT code.", "cubic_cell_side_angstrom": 10.851, "positions_angstrom": {"Hf": [[8.14, 6.9, 2.9], [5.51, 0.65, 0.5], [10.58, 2.85, 9.12], [6.06, 5.59, 7.77], [5.71, 10.51, 8.16], [8.27, 2.23, 2.63], [9.33, 9.97, 3.27], [1.54, 8.62, 3.48], [9.62, 8.36, 0.37], [8.41, 5.17, 0.01], [6.86, 2.71, 8.39]], "O": [[7.86, 6.5, 7.25], [8.1, 8.75, 1.9], [10.66, 8.88, 2.15], [10.7, 5.6, 6.19], [9.07, 3.55, 1.23], [1.7, 10.17, 7.11], [9.91, 4.76, 9.45], [3.02, 9.78, 4.1], [0.4, 1.03, 8.47], [9.36, 2.97, 4.33], [6.68, 1.91, 1.44], [5.73, 9.84, 10.08], [4.34, 9.31, 7.41], [0.62, 8.02, 10.52], [3.92, 1.68, 0.95], [10.06, 8.24, 7.22], [0.7, 4.22, 2.97], [7.08, 4.51, 9.48], [9.35, 10.07, 10.21], [7.22, 5.6, 1.62], [5.02, 3.8, 7.91], [4.56, 1.61, 4.24], [9.26, 0.2, 6.54], [0.12, 9.84, 4.44], [7.51, 3.96, 6.85], [6.39, 1.25, 6.92], [4.92, 7.18, 1.22], [8.75, 5.71, 4.38], [5.89, 9.71, 5.19], [3.07, 1.08, 8.82], [7.45, 9.62, 7.84], [2.42, 8.7, 1.61], [1.95, 5.49, 0.48], [0.6, 2.2, 0.06], [1.85, 6.63, 3.06], [8.43, 7.15, 10.12], [10.3, 3.19, 7.1], [9.63, 6.42, 1.45], [5.79, 1.39, 9.42], [4.15, 4.38, 2.68], [3.15, 8.54, 10.04], [2.04, 7.72, 5.47], [2.61, 4.34, 5.4], [2.13, 1.92, 6.58], [7.93, 0.54, 4.0], [5.23, 6.87, 8.95], [1.66, 3.75, 8.67], [8.55, 8.46, 4.5], [6.22, 7.12, 3.56], [5.4, 10.28, 2.07], [1.44, 10.51, 0.03], [8.68, 2.01, 9.04], [6.72, 3.11, 3.77], [5.06, 6.31, 6.15], [9.68, 0.82, 2.06], [2.3, 6.42, 7.88]], "Si": [[1.89, 8.97, 0.08], [1.83, 0.79, 7.75]], "Zn": [[8.4, 8.01, 8.39], [5.14, 8.07, 10.43], [5.92, 8.53, 2.21], [9.05, 0.09, 8.51], [2.42, 1.32, 10.74], [5.7, 7.86, 5.3], [3.14, 6.14, 5.96], [4.96, 2.67, 2.56], [3.07, 6.79, 1.31], [9.24, 4.93, 7.49], [7.71, 10.05, 5.77], [1.19, 3.99, 6.71], [4.71, 10.55, 3.82], [3.08, 9.4, 5.97], [0.11, 3.14, 1.59], [10.78, 9.85, 6.37], [5.45, 5.62, 2.33], [3.44, 2.98, 8.4], [1.78, 5.54, 9.5], [2.5, 4.8, 3.45], [6.4, 1.56, 5.01], [7.67, 4.2, 4.97], [0.56, 5.89, 1.73], [3.37, 2.55, 5.28], [10.45, 4.63, 4.49], [10.53, 0.4, 0.36], [9.13, 7.13, 5.82], [9.58, 1.91, 5.87], [3.55, 7.81, 8.31], [0.8, 7.21, 6.96]]}}, "density": {"method": "The volume that VASP's r²SCAN+rVV10 gave after the learned potential's quench.", "known_error": "It was 4% from the measured density (root mean square) in 45 oxide glasses and dense films.", "g_per_cm3": 6.34}, "thermal_conductivity": {"method": "Calculated by the harmonic theory of Allen and Feldman, in r²SCAN+rVV10 without spin, by our plane-wave PAW DFT code. That relaxed the cell's atoms again at its volume, to 0.003 eV/Å, and found its force constants by perturbation theory, at 500 eV and Γ. They were interpolated to 4×4×4 wavevectors, with the long-ranged forces of the Born charges. A mode's diffusivity sums its couplings to the others by the heat flux, and we gave that sum's delta function a Gaussian's standard deviation of 0.95 meV, which is four spacings of the lower half of the modes. The modes have Bose–Einstein statistics, and the structure is frozen at every temperature. Anharmonicity, the long free paths of sound waves, any electrons' heat and a film's interfaces are left out.", "known_error": "It usually reads low, and it failed its check on films. For about 55 bulk oxide glasses at room temperature, it gave a median 0.8 of the measured value, and 0.65 to 1.1 for eight in ten. About a quarter of those were measured as diffusivities, which we multiplied by our own heat capacities. For 19 oxide and nitride films the median was 0.8 too, but that range was 0.5 to 1.6, and it predicted the changes between one laboratory's films no better than assuming none. In–Zn and In–Ga–Zn oxides read 0.45 to 0.75, and no oxide of Hf or Zr could be checked. Other temperatures are nearly unchecked, and the cold values can be much lower still, as Si₃N₄'s was at 100 K.", "at_300_k_w_per_m_k": 0.704, "along_x_y_and_z_at_300_k_w_per_m_k": [0.666, 0.709, 0.736], "by_temperature_w_per_m_k": {"100 K": 0.413, "150 K": 0.53, "200 K": 0.61, "250 K": 0.665, "300 K": 0.704, "400 K": 0.751, "500 K": 0.777, "600 K": 0.793}}, "dielectric_response": {"method": "Perturbation theory in r²SCAN+rVV10 by our DFT code, on a shifted 2×2×2 mesh, with the ions' part from the harmonic modes at Γ. One soft mode can dominate that part in a cell.", "known_error": "These weren't themselves checked against measurements. In 356 oxide cells both constants were a median 2% above those of a method in VASP, whose static constant erred by about 25% against measured oxides. That one was 1.6 to 1.8 times too high for five of nine films with much La or Zr, and only 0.4 to 0.6 of the four highest measured constants, those of Nb₂O₅, SrTa₂O₆, LaLuO₃ and a bismuth borate.", "electronic_dielectric_constant": 3.81, "static_dielectric_constant": 13.8, "mean_born_charges_e": {"Hf": 4.77, "O": -2.17, "Si": 3.33, "Zn": 2.08}}, "run_times": ["r²SCAN+rVV10 relaxation, perturbation theory with a field and Allen–Feldman sums in our DFT code (99 atoms): 698 s on 16 vCPUs (AMD EPYC)."]}